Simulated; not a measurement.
{"formula": "La4PtAl12", "space_group": "Im-3m", "property": "optical response and colour of a metal", "method": {"name": "r²SCAN", "program": "dft", "known_error": "In our tests on 21 metals, its reflectance near 633 nm missed the measured one by 4 percentage points in the median, but by 19 to 28 in copper, TiN and AuAl₂, and in an earlier test by 38 in VN."}, "notes": ["The spectrum is that of independent particles, without local fields or spin–orbit coupling. The free electrons' damping isn't calculated, but taken as 0.1 eV. The transitions between bands are smeared by 0.1 eV, and their lifetimes, which would smooth peaks and dips, are left out.", "A reflectance is a flat surface's at normal incidence, and the colour is that of its mirror reflection in daylight. They and ε are means over polarisations. The film is free-standing and has that mean ε, and the sunlight is AM1.5G. The sphere is far smaller than the wavelength, and a value for a range is a mean over photon energy.", "r²SCAN misplaces the f levels of La, so the transitions from or to them are unreliable.", "The lowest plasmon is taken as the first energy at which ε₁ rises through zero with an ε₂ under 2, or under 5 if that zero is sharp. The strongest peak of energy loss can lie far higher. Over 8 eV ε₁ often grazes zero, so the plasmon can be many eV wide, and another zero could have counted. Its energy hasn't been tested against measurement."], "structure": {"cell": {"a": 8.917}, "sites": [["La", "8c", 0.25, 0.25, 0.25], ["Pt", "2a", 0, 0, 0], ["Al", "12d", 0.25, 0, 0.5], ["Al", "12e", 0.2927, 0, 0]], "relaxed_in": "r²SCAN", "starting_structure": "a guess, made by putting other elements into a known structure and scaling its cell"}, "values": {"unscreened_plasma_energy_of_free_electrons_eV": 2.98, "lowest_plasmon_eV": 14.2, "interband_onset_eV": null, "reflectance_percent": {"450 nm": 60, "550 nm": 60, "633 nm": 60, "650 nm": 61}, "permittivity_at_633_nm": {"ε1": -2.9, "ε2": 27}, "interband_ε2": {"0.5 eV": 80, "0.75 eV": 49, "1 eV": 44, "1.25 eV": 37, "1.5 eV": 28, "2 eV": 26, "3 eV": 18, "5 eV": 7.7}, "plasmonic_quality_−ε1/ε2_at_633_nm": 0.11, "colour_CIELAB": {"L*": 82, "a*": 0, "b*": 0, "C*": 0}, "sunlight_absorbed_by_an_opaque_piece_percent": 38, "daylight_through_a_10_nm_film_percent": 17, "absorption_of_a_small_sphere_in_water_um2_per_um3": {"400 to 700 nm": 12, "700 to 1350 nm": 4.3}, "mean_interband_ε2_from_800_to_2500_nm": 43}, "ground_state": {"method": "r²SCAN", "program": "dft", "energy_above_hull_meV_per_atom": 76, "magnetic_order": "none"}, "notes_on_the_results": {"notes": ["The mean ε₁ first rises through zero at 0.88 eV, but with an ε₂ of 45 that is too damped to count as a plasmon. The lowest zero that is sharp, or has little loss, is the plasmon at 14.20 eV.", "Up to 8 eV, the mean ε₂ of the transitions between bands has a local peak of 9.7 at 5.6 eV. It is already over 1 at 0.3 eV, the lowest energy that is looked at, so no onset is given. A clear window, in which it stays under 1 just above the plasmon, is looked for only where the plasmon lies under 5 eV.", "Between 0.5 and 5 eV, a small sphere of it in water absorbs with its most prominent peak at 4.25 eV, where its cross-section for each volume is 72 μm² per μm³ and ε is −3.2 + 6.3i. The sphere's plasmon needs ε₁ near −3.5 and a small ε₂."]}, "run_times": {"this_property": ["r²SCAN single point with independent-particle optics (17 atoms, 6×6×6 k-mesh, 204 bands, k·p interpolation between the k-points): 71 s on 4 vCPUs (AMD EPYC)."]}}